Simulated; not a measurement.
{"material": "amorphous Hf₅₅La₂₅Ta₂₀ oxide", "family": "amorphous high-κ oxides", "design": {"base": "Hf", "second": "La", "second_percent": 25, "third": "Ta", "third_percent": 20, "fourth": null, "fourth_percent": 0, "nitrogen": 0}, "nominal_atomic_percent": {"Hf": 18.49, "La": 8.4, "O": 66.39, "Ta": 6.72}, "method": "The learned potential PET-MAD-S 1.6 cooled 6 melts of about 101 atoms (starting temperature 4200 to 4500 K) at 93 to 99 K/ps, with its pressure corrected to DFT's, to 45% of their starting temperature, and then to 300 K in a few ps. r²SCAN+rVV10 then relaxed each glass's atoms and volume at 0 K. Springs kept the hot anions from pairing. So fast a quench leaves more disorder than a real glass has, and the composition may really crystallise or unmix. VASP then calculated the cells in r²SCAN+rVV10 at one k-point, without spin. A cell counts as relaxed if no force is over 0.15 eV/Å. A learned potential proposes how the ions follow a strain or a field, and directions in which it slides are pinned. That can leave one cell's modulus a fifth too high. The moduli are Voigt's averages, an upper bound. Neighbours are counted within 1.32 times the cation's usual distance to its three nearest anions, and their means are over the cations. The mean bond length averages each kind of bond's median. The formation energy is from the elements' crystals and molecules, whose runs had their own cutoff and k-meshes, with no correction. The electrons' responses are plain r²SCAN's. The spectrum is of independent electrons on a finer mesh, with the empty bands raised by HSE06's shift. Tauc's line is fitted where α is 30,000 to 200,000 per cm, and no gap is given where it ends well below the cells' lowest transitions. The index is at 633 nm, from ε∞ in a finite field, with that spectrum's dispersion.", "check_against_measurements": {"summary": "Against measurements on dense films and bulk glasses of oxides and oxynitrides, this method's mean error, and its root-mean-square error in a change, were: density 1% low and 5% (45 cases); Young's modulus 18% low and 21% (29 cases); index 1% high and 3% (34 cases); dielectric constant κ 3% low and 37% (76 cases); Tauc gap 13% low and 23% (31 cases, and 1 with no value). Over amorphous materials of all sorts, they were 1% high and 2% for 50 bond lengths, and 1% high and 13% for 53 coordination numbers. No formation energy or thermal conductivity was compared.", "properties": {"density": {"bar": "met", "least_change_taken_as_resolved": "12%"}, "Young's modulus": {"bar": "missed, with an error in a change of 21% (23% among films), against a bar of 11% and 64% for predicting no change", "least_change_taken_as_resolved": "26%"}, "refractive index": {"bar": "missed, with an error in a change of 4.1% among films, against a bar of 3.5% and 19% for predicting no change", "least_change_taken_as_resolved": "7%"}, "dielectric constant κ": {"bar": "missed, with an error in a change of 37% (45% among films), against a bar of 15% and 90% for predicting no change", "least_change_taken_as_resolved": "57%"}, "Tauc gap": {"bar": "missed, with an error in a change of 23%, against a bar of 9% and 39% for predicting no change", "least_change_taken_as_resolved": "26%"}, "mean bond length": {"bar": "missed, with an error in a change of 2.7% among films, against a bar of 2% and 22% for predicting no change", "least_change_taken_as_resolved": "4%"}, "mean coordination number": {"bar": "missed, with an error in a change of 13% (15% among films), against a bar of 10% and 69% for predicting no change", "least_change_taken_as_resolved": "17%"}}}, "density_g_per_cm3": {"mean": 8.37, "standard_error": 0.106, "cells": 6}, "youngs_modulus_gpa": {"mean": 120.529, "standard_error": 6.338, "cells": 6}, "refractive_index": {"mean": 2.093, "standard_error": 0.019, "cells": 4}, "static_dielectric_constant": {"mean": 20.653, "standard_error": 0.922, "cells": 4}, "tauc_gap_ev": {"mean": 5.068, "standard_error": 0.053, "cells": 4}, "mean_coordination": {"mean": 6.578, "standard_error": 0.073, "cells": 6}, "mean_bond_length_angstrom": {"mean": 2.206, "standard_error": 0.007, "cells": 6}, "formation_energy_ev_per_atom": {"mean": -3.613, "standard_error": 0.009, "cells": 6}, "reuss_lower_bound_on_youngs_modulus_gpa": 95.593, "neighbours": {"Hf": {"O": {"number": 6.304, "median_distance_angstrom": 2.103}}, "La": {"O": {"number": 7.784, "median_distance_angstrom": 2.524}}, "O": {"Hf": {"number": 1.752, "median_distance_angstrom": 2.103}, "La": {"number": 0.985, "median_distance_angstrom": 2.524}, "Ta": {"number": 0.593, "median_distance_angstrom": 1.979}}, "Ta": {"O": {"number": 5.829, "median_distance_angstrom": 1.979}}}, "spectrum": {"note": "Near and below the gap it includes the defect states that so fast a quench leaves.", "photon_energy_ev": [4.1, 4.6, 5.1, 5.6, 6.1, 6.6, 7.1, 7.6, 8.1], "epsilon_2": [0.0, 0.005, 0.042, 0.424, 1.366, 2.778, 4.1, 4.806, 5.04]}, "notes_on_the_results": {"remarks": ["HSE06's highest filled and lowest empty levels at Γ, which may be a defect's, lie 4.59, 4.81, 4.59, 5.03 eV apart in the cells. It puts the six levels on each side of the gap 1.10 eV further apart, on average, than r²SCAN does.", "Tauc's line is fitted to the cells' mean r²SCAN spectrum of independent electrons, raised by that much, where α is 30,000 to 200,000 cm⁻¹. α first reaches 10,000 cm⁻¹ at 5.30 eV and 100,000 cm⁻¹ at 5.90 eV.", "The cells' own indices are 2.048, 2.105, 2.136, 2.080, and those cells' mean density is 8.391 g/cm³."]}, "run_times": ["melt and quench on the learned potential PET-MAD-S 1.6 (with VASP's single points, to correct its pressure), 6 runs (96 to 104 atoms): 7,466 to 8,457 s each on 4 vCPUs (AMD EPYC).", "r²SCAN+rVV10 relaxation in VASP, 6 runs (96 to 104 atoms): 516 to 3,133 s each on 16 vCPUs (AMD EPYC, Intel Xeon).", "r²SCAN response to a field in VASP, 4 runs (98 to 104 atoms): 2,062 to 3,987 s each on 16 vCPUs (AMD EPYC, Intel Xeon).", "r²SCAN+rVV10 force constants in VASP, 4 runs (98 to 104 atoms): 1,146 to 2,071 s each on 16 vCPUs (AMD EPYC, Intel Xeon).", "r²SCAN+rVV10 elastic constants in VASP, 6 runs (96 to 104 atoms): 1,728 to 5,448 s each on 16 vCPUs (AMD EPYC, Intel Xeon).", "HSE06 levels in VASP, 4 runs (98 to 104 atoms): 382 to 706 s each on 16 vCPUs (AMD EPYC, Intel Xeon).", "r²SCAN optical spectrum in VASP, 4 runs (98 to 104 atoms): 853 to 1,034 s each on 16 vCPUs (Intel Xeon)."]}